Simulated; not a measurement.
{"material": "amorphous Dy₀.₉Si₀.₁O₁.₅₅ on 4H-SiC", "family": "amorphous insulators on GaN and silicon carbide", "design": {"channel": "4H-SiC", "host": "Dy", "guest": "Si", "share": 0.1, "nitrogen": 0}, "what": "one periodic stack of amorphous Dy₀.₉Si₀.₁O₁.₅₅ and 4H-SiC(0001), with two interfaces", "formula": "Dy32C120H24O68Si124", "method": "Quenched from the melt with the learned potential PET-MAD, and partly relaxed in r²SCAN (our DFT code) with the channel's inner planes held. The barriers use this stack's line-up, HSE06 edges for the channel, and dielectric-dependent PBE0 edges for the vibrating glass. The channel is two mirrored halves, whose backs are capped with hydrogen and face each other across a gap.", "check_against_measurements": {"summary": "Barriers for holes were compared with 18 photoemission values from three groups, mostly of simple oxides on GaN. A change of insulator within one group's values was 0.63 eV off, against 1.03 eV for predicting no change, but among the metal oxides alone it was hardly better than predicting no change. Barriers for electrons failed the same check (1.6 eV off, no better than no change), and oxynitrides, the interface's own dipole and the other properties are unchecked.", "properties": {"barrier for holes": {"bar": "missed, with an error in a change of 0.63 eV, where 0.5 was allowed and predicting no change gives 1.03", "least_change_taken_as_resolved": "0.65 eV"}}, "failed": {"barrier for electrons": "an error in a change of 1.63 eV, against a bar of 0.50 and 1.60 for predicting no change"}}, "known_limit": "Against 12 measured cases on GaN and SiC, ten of this method's conduction edges were within about 0.8 eV, as often high as low. MgO's was about 3 eV too low, and that of an oxide of Al and Ti 1.5 eV too high. So a change in the barrier for electrons between insulators was no better than predicting none. Where our DFT code holds a lanthanide's 4f shell in the core, it uses pslibrary's PAW files with an added f projector. That projector was set by agreement with VASP, so a repeat in VASP isn't wholly independent.", "caveats": ["The learned potential treated Dy as Y. DFT has Dy with its 4f shell in the core, so the edges leave out any 4f levels.", "By our own rule, a cell is partly crystallised if its cations' strongest Bragg peak is over half a perfect crystal's. Glassy ones have 0.15 to 0.4 of it, and some lie between.", "The hybrid's gaps of these glasses can miss those of real films by about 2 eV either way. Silica's is 9.9 eV against a measured 8.9 (Afanas'ev and Stesmans, 2000), and MgO's barriers on GaN are 2.3 eV for holes and 0.1 for electrons, against a measured 1.2 and 2.8 (Supardan and colleagues, 2019)."], "quench_ps": 13.8, "partly_crystallised": false, "strongest_bragg_peak_of_the_cations": 0.283, "barriers_ev": {"electrons": 0.597, "holes": 1.891}, "r2scan_gap_at_one_k_point_ev": 1.43, "largest_force_left_ev_angstrom": 0.258, "structure_from_learned_potential": {"lattice_angstrom": [[9.228, 5.328, 0.0], [-9.228, 5.328, 0.0], [0.0, 0.0, 45.319]], "sites_fractional": [["Si", 0.9991, 0.4981, 0.6073], ["Si", 0.1657, 0.8296, 0.6061], ["Si", 0.0032, 0.0037, 0.6043], ["Si", 0.1663, 0.3328, 0.6054], ["Si", 0.3363, 0.6684, 0.6033], ["Si", 0.3267, 0.1622, 0.6044], ["Si", 0.5007, 0.5063, 0.6028], ["Si", 0.6681, 0.8369, 0.6034], ["Si", 0.4962, 0.002, 0.6054], ["Si", 0.6676, 0.3369, 0.6059], ["Si", 0.8357, 0.6714, 0.6073], ["Si", 0.8273, 0.1657, 0.6042], ["C", 0.1662, 0.6635, 0.5919], ["C", 0.3296, 0.9977, 0.5908], ["C", 0.1669, 0.1691, 0.5899], ["C", 0.3329, 0.5011, 0.5903], ["C", 0.501, 0.8364, 0.5906], ["C", 0.4982, 0.3351, 0.5924], ["C", 0.6694, 0.6699, 0.5908], ["C", 0.8332, 0.0013, 0.5908], ["C", 0.6628, 0.169, 0.5909], ["C", 0.835, 0.5032, 0.5926], ["C", 0.0009, 0.8335, 0.5916], ["C", 0.9981, 0.333, 0.5917], ["Si", 0.1661, 0.6657, 0.5496], ["Si", 0.3322, 0.9993, 0.5493], ["Si", 0.1666, 0.167, 0.5489], ["Si", 0.3329, 0.4998, 0.5487], ["Si", 0.5002, 0.8342, 0.5489], ["Si", 0.4997, 0.3335, 0.5495], ["Si", 0.6678, 0.6674, 0.549], ["Si", 0.8333, 0.0002, 0.549], ["Si", 0.6659, 0.1674, 0.5493], ["Si", 0.8341, 0.5007, 0.5501], ["Si", 0.0002, 0.833, 0.5498], ["Si", 0.9995, 0.3335, 0.5497], ["C", 0.1667, 0.5, 0.5354], ["C", 0.3333, 0.8333, 0.5354], ["C", 0.1667, 1.0, 0.5354], ["C", 0.3333, 0.3333, 0.5354], ["C", 0.5, 0.6667, 0.5354], ["C", 0.5, 0.1667, 0.5354], ["C", 0.6667, 0.5, 0.5354], ["C", 0.8333, 0.8333, 0.5354], ["C", 0.6667, 1.0, 0.5354], ["C", 0.8333, 0.3333, 0.5354], ["C", 0.0, 0.6667, 0.5354], ["C", 0.0, 0.1667, 0.5354], ["Si", 0.1667, 0.5, 0.4936], ["Si", 0.3333, 0.8333, 0.4936], ["Si", 0.1667, 1.0, 0.4936], ["Si", 0.3333, 0.3333, 0.4936], ["Si", 0.5, 0.6667, 0.4936], ["Si", 0.5, 0.1667, 0.4936], ["Si", 0.6667, 0.5, 0.4936], ["Si", 0.8333, 0.8333, 0.4936], ["Si", 0.6667, 1.0, 0.4936], ["Si", 0.8333, 0.3333, 0.4936], ["Si", 0.0, 0.6667, 0.4936], ["Si", 0.0, 0.1667, 0.4936], ["C", 0.1667, 0.6667, 0.4797], ["C", 0.3333, 0.0, 0.4797], ["C", 0.1667, 0.1667, 0.4797], ["C", 0.3333, 0.5, 0.4797], ["C", 0.5, 0.8333, 0.4797], ["C", 0.5, 0.3333, 0.4797], ["C", 0.6667, 0.6667, 0.4797], ["C", 0.8333, 0.0, 0.4797], ["C", 0.6667, 0.1667, 0.4797], ["C", 0.8333, 0.5, 0.4797], ["C", 0.0, 0.8333, 0.4797], ["C", 0.0, 0.3333, 0.4797], ["Si", 0.1667, 0.6667, 0.438], ["Si", 0.3333, 0.0, 0.438], ["Si", 0.1667, 0.1667, 0.438], ["Si", 0.3333, 0.5, 0.438], ["Si", 0.5, 0.8333, 0.438], ["Si", 0.5, 0.3333, 0.438], ["Si", 0.6667, 0.6667, 0.438], ["Si", 0.8333, 0.0, 0.438], ["Si", 0.6667, 0.1667, 0.438], ["Si", 0.8333, 0.5, 0.438], ["Si", 0.0, 0.8333, 0.438], ["Si", 0.0, 0.3333, 0.438], ["C", 1.0, 0.5, 0.4242], ["C", 0.1667, 0.8333, 0.4242], ["C", 0.0, 0.0, 0.4242], ["C", 0.1667, 0.3333, 0.4242], ["C", 0.3333, 0.6667, 0.4242], ["C", 0.3333, 0.1667, 0.4242], ["C", 0.5, 0.5, 0.4242], ["C", 0.6667, 0.8333, 0.4242], ["C", 0.5, 1.0, 0.4242], ["C", 0.6667, 0.3333, 0.4242], ["C", 0.8333, 0.6667, 0.4242], ["C", 0.8333, 0.1667, 0.4242], ["Si", 1.0, 0.5, 0.3825], ["Si", 0.1667, 0.8333, 0.3825], ["Si", 0.0, 0.0, 0.3825], ["Si", 0.1667, 0.3333, 0.3825], ["Si", 0.3333, 0.6667, 0.3825], ["Si", 0.3333, 0.1667, 0.3825], ["Si", 0.5, 0.5, 0.3825], ["Si", 0.6667, 0.8333, 0.3825], ["Si", 0.5, 1.0, 0.3825], ["Si", 0.6667, 0.3333, 0.3825], ["Si", 0.8333, 0.6667, 0.3825], ["Si", 0.8333, 0.1667, 0.3825], ["C", 0.1667, 0.6667, 0.3685], ["C", 0.3333, 0.0, 0.3685], ["C", 0.1667, 0.1667, 0.3685], ["C", 0.3333, 0.5, 0.3685], ["C", 0.5, 0.8333, 0.3685], ["C", 0.5, 0.3333, 0.3685], ["C", 0.6667, 0.6667, 0.3685], ["C", 0.8333, 0.0, 0.3685], ["C", 0.6667, 0.1667, 0.3685], ["C", 0.8333, 0.5, 0.3685], ["C", 0.0, 0.8333, 0.3685], ["C", 0.0, 0.3333, 0.3685], ["H", 0.1667, 0.6667, 0.3449], ["H", 0.3333, 0.0, 0.3449], ["H", 0.1667, 0.1667, 0.3449], ["H", 0.3333, 0.5, 0.3449], ["H", 0.5, 0.8333, 0.3449], ["H", 0.5, 0.3333, 0.3449], ["H", 0.6667, 0.6667, 0.3449], ["H", 0.8333, 0.0, 0.3449], ["H", 0.6667, 0.1667, 0.3449], ["H", 0.8333, 0.5, 0.3449], ["H", 0.0, 0.8333, 0.3449], ["H", 0.0, 0.3333, 0.3449], ["Si", 0.0006, 0.5019, 0.9998], ["Si", 0.1675, 0.8363, 0.9996], ["Si", 0.0008, 0.0035, 0.9991], ["Si", 0.1648, 0.3319, 0.9978], ["Si", 0.3349, 0.6732, 0.9997], ["Si", 0.3353, 0.1698, 0.9973], ["Si", 0.4995, 0.502, 0.9979], ["Si", 0.6657, 0.8332, 0.001], ["Si", 0.5007, 0.0048, 0.9996], ["Si", 0.6712, 0.3339, 0.9993], ["Si", 0.8311, 0.6666, 0.9995], ["Si", 0.8323, 0.1667, 0.0033], ["C", 0.1668, 0.6681, 0.014], ["C", 0.3339, 0.0039, 0.0135], ["C", 0.1676, 0.1688, 0.0129], ["C", 0.3317, 0.5006, 0.0122], ["C", 0.501, 0.8368, 0.0143], ["C", 0.5024, 0.336, 0.0123], ["C", 0.6645, 0.6659, 0.0139], ["C", 0.8337, 0.0001, 0.0143], ["C", 0.6675, 0.1686, 0.0148], ["C", 0.8347, 0.502, 0.0139], ["C", 0.9981, 0.8351, 0.0133], ["C", 0.0016, 0.3347, 0.0136], ["Si", 0.1667, 0.667, 0.0553], ["Si", 0.3333, 0.001, 0.055], ["Si", 0.1673, 0.1671, 0.0548], ["Si", 0.333, 0.4997, 0.0546], ["Si", 0.4997, 0.8337, 0.0555], ["Si", 0.5003, 0.3338, 0.0545], ["Si", 0.6659, 0.6658, 0.0554], ["Si", 0.8335, 1.0, 0.0559], ["Si", 0.6666, 0.167, 0.056], ["Si", 0.8336, 0.5006, 0.0553], ["Si", 0.9997, 0.8338, 0.055], ["Si", 0.0006, 0.3336, 0.0556], ["C", 0.1667, 0.5, 0.0693], ["C", 0.3333, 0.8333, 0.0693], ["C", 0.1667, 1.0, 0.0693], ["C", 0.3333, 0.3333, 0.0693], ["C", 0.5, 0.6667, 0.0693], ["C", 0.5, 0.1667, 0.0693], ["C", 0.6667, 0.5, 0.0693], ["C", 0.8333, 0.8333, 0.0693], ["C", 0.6667, 1.0, 0.0693], ["C", 0.8333, 0.3333, 0.0693], ["C", 0.0, 0.6667, 0.0693], ["C", 0.0, 0.1667, 0.0693], ["Si", 0.1667, 0.5, 0.1111], ["Si", 0.3333, 0.8333, 0.1111], ["Si", 0.1667, 1.0, 0.1111], ["Si", 0.3333, 0.3333, 0.1111], ["Si", 0.5, 0.6667, 0.1111], ["Si", 0.5, 0.1667, 0.1111], ["Si", 0.6667, 0.5, 0.1111], ["Si", 0.8333, 0.8333, 0.1111], ["Si", 0.6667, 1.0, 0.1111], ["Si", 0.8333, 0.3333, 0.1111], ["Si", 0.0, 0.6667, 0.1111], ["Si", 0.0, 0.1667, 0.1111], ["C", 0.1667, 0.6667, 0.125], ["C", 0.3333, 0.0, 0.125], ["C", 0.1667, 0.1667, 0.125], ["C", 0.3333, 0.5, 0.125], ["C", 0.5, 0.8333, 0.125], ["C", 0.5, 0.3333, 0.125], ["C", 0.6667, 0.6667, 0.125], ["C", 0.8333, 0.0, 0.125], ["C", 0.6667, 0.1667, 0.125], ["C", 0.8333, 0.5, 0.125], ["C", 0.0, 0.8333, 0.125], ["C", 0.0, 0.3333, 0.125], ["Si", 0.1667, 0.6667, 0.1667], ["Si", 0.3333, 0.0, 0.1667], ["Si", 0.1667, 0.1667, 0.1667], ["Si", 0.3333, 0.5, 0.1667], ["Si", 0.5, 0.8333, 0.1667], ["Si", 0.5, 0.3333, 0.1667], ["Si", 0.6667, 0.6667, 0.1667], ["Si", 0.8333, 0.0, 0.1667], ["Si", 0.6667, 0.1667, 0.1667], ["Si", 0.8333, 0.5, 0.1667], ["Si", 0.0, 0.8333, 0.1667], ["Si", 0.0, 0.3333, 0.1667], ["C", 1.0, 0.5, 0.1804], ["C", 0.1667, 0.8333, 0.1804], ["C", 0.0, 0.0, 0.1804], ["C", 0.1667, 0.3333, 0.1804], ["C", 0.3333, 0.6667, 0.1804], ["C", 0.3333, 0.1667, 0.1804], ["C", 0.5, 0.5, 0.1804], ["C", 0.6667, 0.8333, 0.1804], ["C", 0.5, 1.0, 0.1804], ["C", 0.6667, 0.3333, 0.1804], ["C", 0.8333, 0.6667, 0.1804], ["C", 0.8333, 0.1667, 0.1804], ["Si", 1.0, 0.5, 0.2222], ["Si", 0.1667, 0.8333, 0.2222], ["Si", 0.0, 0.0, 0.2222], ["Si", 0.1667, 0.3333, 0.2222], ["Si", 0.3333, 0.6667, 0.2222], ["Si", 0.3333, 0.1667, 0.2222], ["Si", 0.5, 0.5, 0.2222], ["Si", 0.6667, 0.8333, 0.2222], ["Si", 0.5, 1.0, 0.2222], ["Si", 0.6667, 0.3333, 0.2222], ["Si", 0.8333, 0.6667, 0.2222], ["Si", 0.8333, 0.1667, 0.2222], ["C", 0.1667, 0.6667, 0.2362], ["C", 0.3333, 0.0, 0.2362], ["C", 0.1667, 0.1667, 0.2362], ["C", 0.3333, 0.5, 0.2362], ["C", 0.5, 0.8333, 0.2362], ["C", 0.5, 0.3333, 0.2362], ["C", 0.6667, 0.6667, 0.2362], ["C", 0.8333, 0.0, 0.2362], ["C", 0.6667, 0.1667, 0.2362], ["C", 0.8333, 0.5, 0.2362], ["C", 0.0, 0.8333, 0.2362], ["C", 0.0, 0.3333, 0.2362], ["H", 0.1667, 0.6667, 0.2598], ["H", 0.3333, 0.0, 0.2598], ["H", 0.1667, 0.1667, 0.2598], ["H", 0.3333, 0.5, 0.2598], ["H", 0.5, 0.8333, 0.2598], ["H", 0.5, 0.3333, 0.2598], ["H", 0.6667, 0.6667, 0.2598], ["H", 0.8333, 0.0, 0.2598], ["H", 0.6667, 0.1667, 0.2598], ["H", 0.8333, 0.5, 0.2598], ["H", 0.0, 0.8333, 0.2598], ["H", 0.0, 0.3333, 0.2598], ["O", 0.4228, 0.7103, 0.9044], ["Dy", 0.1898, 0.646, 0.6771], ["O", 0.7963, 0.2484, 0.895], ["O", 0.4177, 0.8331, 0.7838], ["Dy", 0.4837, 0.3334, 0.6656], ["O", 0.2203, 0.8155, 0.8938], ["O", 0.1033, 0.4892, 0.9095], ["O", 0.8133, 0.7215, 0.7083], ["O", 0.8637, 0.0791, 0.6946], ["O", 0.9928, 0.012, 0.963], ["O", 0.5148, 0.6857, 0.6899], ["O", 0.7307, 0.9278, 0.9073], ["O", 0.0338, 0.6655, 0.7038], ["O", 0.848, 0.4938, 0.8278], ["Dy", 0.6052, 0.6279, 0.7286], ["O", 0.5962, 0.3769, 0.8856], ["O", 0.4704, 0.1589, 0.6918], ["O", 0.2498, 0.0735, 0.8811], ["Dy", 0.7421, 0.8529, 0.7948], ["O", 0.171, 0.3381, 0.6408], ["O", 0.3891, 0.5883, 0.7491], ["Dy", 0.9351, 0.3964, 0.7964], ["O", 0.5041, 0.5327, 0.6406], ["O", 0.0097, 0.0126, 0.6394], ["Dy", 0.2209, 0.3824, 0.738], ["O", 0.0366, 0.2976, 0.7664], ["Si", 0.1345, 0.9006, 0.8845], ["O", 0.8179, 0.6601, 0.9635], ["O", 0.5995, 0.4408, 0.7068], ["O", 0.4981, 0.5071, 0.9612], ["O", 0.0151, 0.1851, 0.9011], ["Dy", 0.5489, 0.0571, 0.8056], ["O", 0.7957, 0.3174, 0.6956], ["Dy", 0.5406, 0.8802, 0.9354], ["Dy", 0.6125, 0.2602, 0.7323], ["O", 0.295, 0.5921, 0.8453], ["O", 0.6685, 0.8417, 0.7477], ["Si", 0.5094, 0.6798, 0.6548], ["O", 0.5142, 0.0185, 0.9646], ["Dy", 0.8346, 0.5365, 0.681], ["O", 0.3136, 0.3604, 0.8995], ["O", 0.3628, 0.3355, 0.7727], ["O", 0.6728, 0.8345, 0.9651], ["Dy", 0.8145, 0.4386, 0.8746], ["Dy", 0.0513, 0.1654, 0.8055], ["O", 0.9674, 0.2851, 0.8362], ["Dy", 0.9894, 0.2895, 0.67], ["Dy", 0.3745, 0.7946, 0.8646], ["O", 0.6209, 0.0576, 0.7272], ["Dy", 0.0467, 0.8596, 0.8135], ["O", 0.8492, 0.7179, 0.7832], ["O", 0.8097, 0.1572, 0.6398], ["O", 0.3473, 0.6893, 0.9638], ["O", 0.9997, 0.4948, 0.6442], ["Dy", 0.0041, 0.8134, 0.7379], ["O", 0.4415, 0.1313, 0.7681], ["O", 0.2567, 0.8409, 0.8244], ["Dy", 0.394, 0.2787, 0.8623], ["O", 0.7515, 0.0946, 0.7895], ["Si", 0.2448, 0.7613, 0.7929], ["O", 0.3322, 0.1797, 0.9618], ["O", 0.153, 0.8089, 0.7718], ["Dy", 0.1758, 0.1447, 0.9273], ["Si", 0.3711, 0.2029, 0.7894], ["O", 0.5801, 0.6297, 0.8087], ["O", 0.0215, 0.8165, 0.8589], ["O", 0.9583, 0.9974, 0.7677], ["O", 0.2561, 0.3297, 0.8324], ["O", 0.2154, 0.0867, 0.8032], ["Dy", 0.1497, 0.389, 0.8692], ["O", 0.0002, 0.4933, 0.964], ["O", 0.6847, 0.3296, 0.9637], ["O", 0.6542, 0.8219, 0.6411], ["O", 0.0903, 0.9725, 0.7023], ["O", 0.8321, 0.6792, 0.6435], ["Dy", 0.8398, 0.8392, 0.9334], ["O", 0.4883, 0.9993, 0.6408], ["Dy", 0.8332, 0.0828, 0.7431], ["Dy", 0.6912, 0.502, 0.8008], ["O", 0.8518, 0.5829, 0.9109], ["O", 0.5831, 0.9816, 0.8476], ["O", 0.363, 0.6721, 0.6406], ["O", 0.3477, 0.8454, 0.6974], ["O", 0.1535, 0.3267, 0.9611], ["Dy", 0.8865, 0.8998, 0.6758], ["O", 0.0498, 0.9012, 0.9145], ["O", 0.3199, 0.1545, 0.6405], ["O", 0.6648, 0.3468, 0.6423], ["O", 0.7554, 0.3894, 0.7693], ["Dy", 0.2654, 0.9801, 0.6759], ["O", 0.4941, 0.2646, 0.8169], ["O", 0.1631, 0.8316, 0.9646], ["O", 0.1659, 0.5854, 0.7921], ["Dy", 0.4591, 0.8301, 0.7356], ["Dy", 0.6411, 0.4502, 0.9337], ["Dy", 0.9381, 0.2939, 0.9331], ["O", 0.1586, 0.4456, 0.6992], ["Dy", 0.3207, 0.5215, 0.9321], ["O", 0.9017, 0.9737, 0.83], ["Dy", 0.0687, 0.6741, 0.9312], ["Dy", 0.6421, 0.0976, 0.6767], ["O", 0.1681, 0.812, 0.6418], ["Dy", 0.8103, 0.0733, 0.8694], ["Dy", 0.3525, 0.5324, 0.8043]]}, "structure_after_r2scan": {"lattice_angstrom": [[9.228, 5.328, 0.0], [-9.228, 5.328, 0.0], [0.0, 0.0, 45.319]], "sites_fractional": [["Si", 0.0002, 0.4952, 0.6071], ["Si", 0.166, 0.8269, 0.606], ["Si", 0.0037, 0.0066, 0.6046], ["Si", 0.1698, 0.3338, 0.6049], ["Si", 0.3388, 0.6667, 0.6033], ["Si", 0.3276, 0.1593, 0.6049], ["Si", 0.5016, 0.5022, 0.6028], ["Si", 0.6683, 0.8338, 0.6034], ["Si", 0.4975, 0.9996, 0.6053], ["Si", 0.6683, 0.3352, 0.6057], ["Si", 0.8369, 0.669, 0.6066], ["Si", 0.8286, 0.1646, 0.6041], ["C", 0.1677, 0.6615, 0.592], ["C", 0.3306, 0.9956, 0.5909], ["C", 0.1691, 0.1686, 0.5901], ["C", 0.3355, 0.5004, 0.59], ["C", 0.5022, 0.8349, 0.5906], ["C", 0.4987, 0.332, 0.5923], ["C", 0.6697, 0.6674, 0.5908], ["C", 0.8326, 0.9995, 0.5907], ["C", 0.6639, 0.1675, 0.591], ["C", 0.8362, 0.5012, 0.5924], ["C", 0.0021, 0.835, 0.5921], ["C", 0.9995, 0.3311, 0.5915], ["Si", 0.1665, 0.6653, 0.5497], ["Si", 0.3323, 0.9989, 0.5495], ["Si", 0.1671, 0.1669, 0.549], ["Si", 0.3333, 0.4997, 0.5487], ["Si", 0.5004, 0.834, 0.549], ["Si", 0.4995, 0.3328, 0.5495], ["Si", 0.6678, 0.667, 0.549], ["Si", 0.8329, 0.9996, 0.5491], ["Si", 0.6659, 0.1671, 0.5494], ["Si", 0.8343, 0.5002, 0.55], ["Si", 0.0006, 0.8336, 0.5499], ["Si", 0.9997, 0.3331, 0.5497], ["C", 0.1667, 0.5, 0.5354], ["C", 0.3333, 0.8333, 0.5354], ["C", 0.1667, 1.0, 0.5354], ["C", 0.3333, 0.3333, 0.5354], ["C", 0.5, 0.6667, 0.5354], ["C", 0.5, 0.1667, 0.5354], ["C", 0.6667, 0.5, 0.5354], ["C", 0.8333, 0.8333, 0.5354], ["C", 0.6667, 1.0, 0.5354], ["C", 0.8333, 0.3333, 0.5354], ["C", 0.0, 0.6667, 0.5354], ["C", 0.0, 0.1667, 0.5354], ["Si", 0.1667, 0.5, 0.4936], ["Si", 0.3333, 0.8333, 0.4936], ["Si", 0.1667, 1.0, 0.4936], ["Si", 0.3333, 0.3333, 0.4936], ["Si", 0.5, 0.6667, 0.4936], ["Si", 0.5, 0.1667, 0.4936], ["Si", 0.6667, 0.5, 0.4936], ["Si", 0.8333, 0.8333, 0.4936], ["Si", 0.6667, 1.0, 0.4936], ["Si", 0.8333, 0.3333, 0.4936], ["Si", 0.0, 0.6667, 0.4936], ["Si", 0.0, 0.1667, 0.4936], ["C", 0.1667, 0.6667, 0.4797], ["C", 0.3333, 0.0, 0.4797], ["C", 0.1667, 0.1667, 0.4797], ["C", 0.3333, 0.5, 0.4797], ["C", 0.5, 0.8333, 0.4797], ["C", 0.5, 0.3333, 0.4797], ["C", 0.6667, 0.6667, 0.4797], ["C", 0.8333, 0.0, 0.4797], ["C", 0.6667, 0.1667, 0.4797], ["C", 0.8333, 0.5, 0.4797], ["C", 0.0, 0.8333, 0.4797], ["C", 0.0, 0.3333, 0.4797], ["Si", 0.1667, 0.6667, 0.438], ["Si", 0.3333, 0.0, 0.438], ["Si", 0.1667, 0.1667, 0.438], ["Si", 0.3333, 0.5, 0.438], ["Si", 0.5, 0.8333, 0.438], ["Si", 0.5, 0.3333, 0.438], ["Si", 0.6667, 0.6667, 0.438], ["Si", 0.8333, 0.0, 0.438], ["Si", 0.6667, 0.1667, 0.438], ["Si", 0.8333, 0.5, 0.438], ["Si", 0.0, 0.8333, 0.438], ["Si", 0.0, 0.3333, 0.438], ["C", 1.0, 0.5, 0.4242], ["C", 0.1667, 0.8333, 0.4242], ["C", 0.0, 0.0, 0.4242], ["C", 0.1667, 0.3333, 0.4242], ["C", 0.3333, 0.6667, 0.4242], ["C", 0.3333, 0.1667, 0.4242], ["C", 0.5, 0.5, 0.4242], ["C", 0.6667, 0.8333, 0.4242], ["C", 0.5, 1.0, 0.4242], ["C", 0.6667, 0.3333, 0.4242], ["C", 0.8333, 0.6667, 0.4242], ["C", 0.8333, 0.1667, 0.4242], ["Si", 1.0, 0.5, 0.3825], ["Si", 0.1667, 0.8333, 0.3825], ["Si", 0.0, 0.0, 0.3825], ["Si", 0.1667, 0.3333, 0.3825], ["Si", 0.3333, 0.6667, 0.3825], ["Si", 0.3333, 0.1667, 0.3825], ["Si", 0.5, 0.5, 0.3825], ["Si", 0.6667, 0.8333, 0.3825], ["Si", 0.5, 1.0, 0.3825], ["Si", 0.6667, 0.3333, 0.3825], ["Si", 0.8333, 0.6667, 0.3825], ["Si", 0.8333, 0.1667, 0.3825], ["C", 0.1667, 0.6667, 0.3685], ["C", 0.3333, 0.0, 0.3685], ["C", 0.1667, 0.1667, 0.3685], ["C", 0.3333, 0.5, 0.3685], ["C", 0.5, 0.8333, 0.3685], ["C", 0.5, 0.3333, 0.3685], ["C", 0.6667, 0.6667, 0.3685], ["C", 0.8333, 0.0, 0.3685], ["C", 0.6667, 0.1667, 0.3685], ["C", 0.8333, 0.5, 0.3685], ["C", 0.0, 0.8333, 0.3685], ["C", 0.0, 0.3333, 0.3685], ["H", 0.1667, 0.6667, 0.3449], ["H", 0.3333, 0.0, 0.3449], ["H", 0.1667, 0.1667, 0.3449], ["H", 0.3333, 0.5, 0.3449], ["H", 0.5, 0.8333, 0.3449], ["H", 0.5, 0.3333, 0.3449], ["H", 0.6667, 0.6667, 0.3449], ["H", 0.8333, 0.0, 0.3449], ["H", 0.6667, 0.1667, 0.3449], ["H", 0.8333, 0.5, 0.3449], ["H", 0.0, 0.8333, 0.3449], ["H", 0.0, 0.3333, 0.3449], ["Si", 0.9996, 0.5005, 0.0001], ["Si", 0.1669, 0.8364, 0.0003], ["Si", 0.0025, 0.0038, 0.9996], ["Si", 0.1655, 0.3302, 0.9975], ["Si", 0.3317, 0.6703, 0.9988], ["Si", 0.3352, 0.1681, 0.998], ["Si", 0.5011, 0.5003, 0.9981], ["Si", 0.6621, 0.8312, 0.0003], ["Si", 0.4983, 0.0021, 0.9998], ["Si", 0.6705, 0.3337, 0.9993], ["Si", 0.8307, 0.669, 0.9988], ["Si", 0.831, 0.1655, 0.0089], ["C", 0.1658, 0.6668, 0.0139], ["C", 0.3337, 0.0028, 0.0139], ["C", 0.1678, 0.1684, 0.0132], ["C", 0.3318, 0.4999, 0.0115], ["C", 0.4983, 0.8342, 0.0137], ["C", 0.5025, 0.3346, 0.0126], ["C", 0.6644, 0.6665, 0.0137], ["C", 0.8321, 0.9983, 0.014], ["C", 0.6657, 0.1673, 0.0149], ["C", 0.8341, 0.5028, 0.0132], ["C", 0.9976, 0.8351, 0.0134], ["C", 0.0007, 0.3326, 0.0136], ["Si", 0.1667, 0.667, 0.0553], ["Si", 0.3332, 0.0005, 0.0551], ["Si", 0.1677, 0.167, 0.0549], ["Si", 0.3333, 0.4996, 0.0543], ["Si", 0.4987, 0.8325, 0.0553], ["Si", 0.5005, 0.3339, 0.0546], ["Si", 0.6656, 0.6658, 0.0552], ["Si", 0.8331, 0.9988, 0.0565], ["Si", 0.6655, 0.1668, 0.0567], ["Si", 0.8334, 0.5015, 0.055], ["Si", 0.9997, 0.8336, 0.0551], ["Si", 0.001, 0.3337, 0.0563], ["C", 0.1667, 0.5, 0.0693], ["C", 0.3333, 0.8333, 0.0693], ["C", 0.1667, 1.0, 0.0693], ["C", 0.3333, 0.3333, 0.0693], ["C", 0.5, 0.6667, 0.0693], ["C", 0.5, 0.1667, 0.0693], ["C", 0.6667, 0.5, 0.0693], ["C", 0.8333, 0.8333, 0.0693], ["C", 0.6667, 1.0, 0.0693], ["C", 0.8333, 0.3333, 0.0693], ["C", 0.0, 0.6667, 0.0693], ["C", 0.0, 0.1667, 0.0693], ["Si", 0.1667, 0.5, 0.1111], ["Si", 0.3333, 0.8333, 0.1111], ["Si", 0.1667, 1.0, 0.1111], ["Si", 0.3333, 0.3333, 0.1111], ["Si", 0.5, 0.6667, 0.1111], ["Si", 0.5, 0.1667, 0.1111], ["Si", 0.6667, 0.5, 0.1111], ["Si", 0.8333, 0.8333, 0.1111], ["Si", 0.6667, 1.0, 0.1111], ["Si", 0.8333, 0.3333, 0.1111], ["Si", 0.0, 0.6667, 0.1111], ["Si", 0.0, 0.1667, 0.1111], ["C", 0.1667, 0.6667, 0.125], ["C", 0.3333, 0.0, 0.125], ["C", 0.1667, 0.1667, 0.125], ["C", 0.3333, 0.5, 0.125], ["C", 0.5, 0.8333, 0.125], ["C", 0.5, 0.3333, 0.125], ["C", 0.6667, 0.6667, 0.125], ["C", 0.8333, 0.0, 0.125], ["C", 0.6667, 0.1667, 0.125], ["C", 0.8333, 0.5, 0.125], ["C", 0.0, 0.8333, 0.125], ["C", 0.0, 0.3333, 0.125], ["Si", 0.1667, 0.6667, 0.1667], ["Si", 0.3333, 0.0, 0.1667], ["Si", 0.1667, 0.1667, 0.1667], ["Si", 0.3333, 0.5, 0.1667], ["Si", 0.5, 0.8333, 0.1667], ["Si", 0.5, 0.3333, 0.1667], ["Si", 0.6667, 0.6667, 0.1667], ["Si", 0.8333, 0.0, 0.1667], ["Si", 0.6667, 0.1667, 0.1667], ["Si", 0.8333, 0.5, 0.1667], ["Si", 0.0, 0.8333, 0.1667], ["Si", 0.0, 0.3333, 0.1667], ["C", 1.0, 0.5, 0.1804], ["C", 0.1667, 0.8333, 0.1804], ["C", 0.0, 0.0, 0.1804], ["C", 0.1667, 0.3333, 0.1804], ["C", 0.3333, 0.6667, 0.1804], ["C", 0.3333, 0.1667, 0.1804], ["C", 0.5, 0.5, 0.1804], ["C", 0.6667, 0.8333, 0.1804], ["C", 0.5, 1.0, 0.1804], ["C", 0.6667, 0.3333, 0.1804], ["C", 0.8333, 0.6667, 0.1804], ["C", 0.8333, 0.1667, 0.1804], ["Si", 1.0, 0.5, 0.2222], ["Si", 0.1667, 0.8333, 0.2222], ["Si", 0.0, 0.0, 0.2222], ["Si", 0.1667, 0.3333, 0.2222], ["Si", 0.3333, 0.6667, 0.2222], ["Si", 0.3333, 0.1667, 0.2222], ["Si", 0.5, 0.5, 0.2222], ["Si", 0.6667, 0.8333, 0.2222], ["Si", 0.5, 1.0, 0.2222], ["Si", 0.6667, 0.3333, 0.2222], ["Si", 0.8333, 0.6667, 0.2222], ["Si", 0.8333, 0.1667, 0.2222], ["C", 0.1667, 0.6667, 0.2362], ["C", 0.3333, 0.0, 0.2362], ["C", 0.1667, 0.1667, 0.2362], ["C", 0.3333, 0.5, 0.2362], ["C", 0.5, 0.8333, 0.2362], ["C", 0.5, 0.3333, 0.2362], ["C", 0.6667, 0.6667, 0.2362], ["C", 0.8333, 0.0, 0.2362], ["C", 0.6667, 0.1667, 0.2362], ["C", 0.8333, 0.5, 0.2362], ["C", 0.0, 0.8333, 0.2362], ["C", 0.0, 0.3333, 0.2362], ["H", 0.1667, 0.6667, 0.2598], ["H", 0.3333, 0.0, 0.2598], ["H", 0.1667, 0.1667, 0.2598], ["H", 0.3333, 0.5, 0.2598], ["H", 0.5, 0.8333, 0.2598], ["H", 0.5, 0.3333, 0.2598], ["H", 0.6667, 0.6667, 0.2598], ["H", 0.8333, 0.0, 0.2598], ["H", 0.6667, 0.1667, 0.2598], ["H", 0.8333, 0.5, 0.2598], ["H", 0.0, 0.8333, 0.2598], ["H", 0.0, 0.3333, 0.2598], ["O", 0.4453, 0.696, 0.9033], ["Dy", 0.1899, 0.6171, 0.6765], ["O", 0.8345, 0.2817, 0.887], ["O", 0.4119, 0.8241, 0.7777], ["Dy", 0.4853, 0.3213, 0.667], ["O", 0.2687, 0.8318, 0.8994], ["O", 0.131, 0.4859, 0.9094], ["O", 0.8249, 0.6967, 0.704], ["O", 0.8594, 0.0477, 0.6934], ["O", 0.9936, 0.0154, 0.9635], ["O", 0.5165, 0.6659, 0.6901], ["O", 0.7303, 0.955, 0.9089], ["O", 0.0366, 0.6308, 0.7045], ["O", 0.893, 0.5295, 0.8233], ["Dy", 0.6314, 0.606, 0.7295], ["O", 0.6297, 0.4097, 0.8843], ["O", 0.4862, 0.1438, 0.6918], ["O", 0.2593, 0.061, 0.8812], ["Dy", 0.7509, 0.8109, 0.7915], ["O", 0.1807, 0.3459, 0.6404], ["O", 0.4259, 0.5719, 0.753], ["Dy", 0.9554, 0.3727, 0.7986], ["O", 0.5073, 0.5232, 0.6407], ["O", 0.0066, 0.0312, 0.6397], ["Dy", 0.2151, 0.3977, 0.7444], ["O", 0.0173, 0.2531, 0.7681], ["Si", 0.1579, 0.8899, 0.8883], ["O", 0.816, 0.6706, 0.9626], ["O", 0.615, 0.4173, 0.7071], ["O", 0.5065, 0.5031, 0.9615], ["O", 0.015, 0.1734, 0.9024], ["Dy", 0.572, 0.0465, 0.7988], ["O", 0.804, 0.2935, 0.6958], ["Dy", 0.5285, 0.8768, 0.9341], ["Dy", 0.6252, 0.2389, 0.7313], ["O", 0.3002, 0.5628, 0.8456], ["O", 0.6859, 0.8229, 0.744], ["Si", 0.5128, 0.6697, 0.6551], ["O", 0.5148, 0.0177, 0.9648], ["Dy", 0.8405, 0.5154, 0.6784], ["O", 0.3205, 0.3426, 0.9002], ["O", 0.3039, 0.2805, 0.7769], ["O", 0.6677, 0.8373, 0.9642], ["Dy", 0.8513, 0.4849, 0.873], ["Dy", 0.0577, 0.1176, 0.8036], ["O", 0.9737, 0.2461, 0.8343], ["Dy", 0.9978, 0.2561, 0.6699], ["Dy", 0.3829, 0.7742, 0.8635], ["O", 0.6271, 0.0349, 0.7289], ["Dy", 0.0536, 0.8056, 0.8181], ["O", 0.7889, 0.6351, 0.7667], ["O", 0.8134, 0.1588, 0.6398], ["O", 0.3348, 0.6811, 0.9622], ["O", 0.0007, 0.4872, 0.644], ["Dy", 0.0063, 0.7842, 0.7356], ["O", 0.4423, 0.127, 0.7662], ["O", 0.2508, 0.775, 0.8234], ["Dy", 0.4147, 0.2694, 0.8639], ["O", 0.7503, 0.0195, 0.7905], ["Si", 0.2463, 0.7217, 0.7895], ["O", 0.332, 0.176, 0.9626], ["O", 0.1219, 0.7444, 0.774], ["Dy", 0.1816, 0.1375, 0.9277], ["Si", 0.3605, 0.1723, 0.7904], ["O", 0.5974, 0.5947, 0.8135], ["O", 0.0507, 0.768, 0.8651], ["O", 0.9647, 0.9519, 0.7655], ["O", 0.2614, 0.2959, 0.8359], ["O", 0.221, 0.0372, 0.8061], ["Dy", 0.154, 0.3602, 0.8694], ["O", 0.0044, 0.485, 0.9646], ["O", 0.6871, 0.3267, 0.9638], ["O", 0.6552, 0.8156, 0.6414], ["O", 0.098, 0.9452, 0.6999], ["O", 0.8373, 0.6744, 0.6427], ["Dy", 0.8445, 0.8592, 0.9335], ["O", 0.4903, 0.9951, 0.6409], ["Dy", 0.8413, 0.0534, 0.7422], ["Dy", 0.6966, 0.4643, 0.7996], ["O", 0.8872, 0.5608, 0.9164], ["O", 0.5792, 0.9788, 0.846], ["O", 0.3687, 0.667, 0.6406], ["O", 0.3542, 0.8207, 0.696], ["O", 0.1531, 0.3231, 0.9608], ["Dy", 0.8985, 0.8783, 0.6736], ["O", 0.0553, 0.8918, 0.9149], ["O", 0.3219, 0.1471, 0.6411], ["O", 0.6657, 0.3462, 0.6422], ["O", 0.7385, 0.2925, 0.7796], ["Dy", 0.283, 0.964, 0.675], ["O", 0.4901, 0.2558, 0.8161], ["O", 0.1641, 0.8356, 0.9653], ["O", 0.1934, 0.5461, 0.7852], ["Dy", 0.4759, 0.8005, 0.7322], ["Dy", 0.667, 0.4636, 0.9342], ["Dy", 0.9497, 0.3055, 0.9296], ["O", 0.1624, 0.4222, 0.7011], ["Dy", 0.3372, 0.5116, 0.9319], ["O", 0.9192, 0.9108, 0.826], ["Dy", 0.1068, 0.6719, 0.9341], ["Dy", 0.6506, 0.0749, 0.6764], ["O", 0.1651, 0.8043, 0.6416], ["Dy", 0.8005, 0.0802, 0.868], ["Dy", 0.3711, 0.4943, 0.8075]]}, "definitions": "The barrier for holes is the channel's valence edge less the insulator's, and that for electrons is the insulator's conduction edge less the channel's. By our own rule, the glass's valence edge passes over one filled level for every 20 anions, which in oxides usually puts it 0.2 to 0.7 eV under the highest, and with nitrogen can put it further. Its conduction edge passes over up to as many empty levels that are spread over fewer than ten atoms.", "run_times": ["r²SCAN and HSE06 on the channel's crystal in our DFT code (8 atoms): 8 s on 16 vCPUs (Intel Xeon).", "melt, quench and vibrations of the glass with PET-MAD, 6 runs (102 atoms): 1,871 to 2,344 s each on 4 vCPUs (AMD EPYC, Intel Xeon).", "r²SCAN relaxation of the glass in our DFT code, 6 runs (102 atoms): 235 to 372 s each on 16 vCPUs (AMD EPYC, Intel Xeon).", "levels of the glass in our DFT code, once with HSE06 and twice with dielectric-dependent PBE0, 6 runs (102 atoms): 291 to 630 s each on 16 vCPUs (AMD EPYC, Intel Xeon).", "melt and quench of the insulator on the channel with PET-MAD, 10 runs (272 atoms): 1,136 to 2,006 s each on 16 vCPUs (AMD EPYC).", "r²SCAN relaxation of the stack in our DFT code, 10 runs (368 atoms): 207 to 500 s each on 16 vCPUs (Intel Xeon)."]}